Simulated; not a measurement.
{"formula": "TiPd5Au2", "space_group": "I4/mmm", "property": "relaxed structure and formation energy", "method": {"name": "r²SCAN", "program": "dft", "known_error": "On alloys and other crystals with few anions or none in our tests, it missed measured formation enthalpies by 0.05 eV per atom and volumes by 1.5% on average. Its competing phases and elements may have used any of our builds. Put on one zero, their energies agreed within 0.13 meV per atom in nine of ten, but about one magnetic run in fifty ended in another state."}, "notes": ["A learned potential took the relaxation's first steps, and DFT finished it. No distortion of lower symmetry was looked for, except any that an order of spins or orbitals brings, so the crystal may be unstable against one.", "The values with spin–orbit coupling rest on a further run, with no atom moved. All the others leave it out.", "The hull is built from a list of measured and predicted phases of these elements, in the same method. Most of those were relaxed by a learned potential and then loosely by DFT, which in a few left the potential's cell as it was.", "In our tests the cohesive energies of 22 transition metals missed by 0.4 eV per atom on average, and a compound carries its elements' errors in proportion.", "The states at the Fermi level are averaged over about 0.1 eV.", "A label such as Pd1 counts that element's sites, in the structure's order.", "The formation energy is relative to ω-Ti (lower in r²SCAN than its usual form), fcc Pd (ferromagnetic in r²SCAN, unlike the real metal; the moments lower that metal by about 10 meV per Pd atom) and fcc Au.", "Our list of phases has no other structure of this formula, so none was compared."], "structure": {"cell": {"a": 4.006, "c": 15.461}, "sites": [["Ti", "2a", 0, 0, 0], ["Pd", "2b", 0, 0, 0.5], ["Pd", "8g", 0, 0.5, 0.1179], ["Au", "4e", 0, 0, 0.2521]], "relaxed_in": "r²SCAN", "before_relaxation": {"source": "a guess, made by putting other elements into another crystal's structure, and relaxing or resizing it with learned potentials", "space_group": "I4/mmm", "cell": {"a": 4.011, "c": 15.568}, "sites": [["Ti", "2a", 0, 0, 0], ["Pd", "2b", 0, 0, 0.5], ["Pd", "8g", 0, 0.5, 0.1177], ["Au", "4e", 0, 0, 0.2532]]}}, "values": {"formation_energy_eV_per_atom": -0.4, "energy_above_hull_meV_per_atom": 4, "cohesive_energy_eV_per_atom": 4.4, "band_gap_eV": 0.0, "states_at_fermi_level_per_eV_per_atom": 0.42, "unenhanced_sommerfeld_coefficient_mJ_per_K2_per_mol_of_atoms": 0.99, "density_g_per_cm3": 13.03, "volume_Å3_per_atom": 15.51, "magnetic_order": "none", "formation_energy_with_spin_orbit_eV_per_atom": -0.402, "band_gap_with_spin_orbit_eV": 0.0, "states_at_fermi_level_with_spin_orbit_per_eV_per_atom": 0.43, "dimensions_of_bonding": 3, "is_polar": false, "nearest_neighbours_Å": {"Pd–Pd": 2.71, "Ti–Pd": 2.71, "Au–Au": 2.83}, "neighbours": {"Ti": "12 Pd (8 at 2.71 and 4 at 2.83 Å) [cuboctahedron]", "Pd1": "8 Pd at 2.71 Å and 4 Ti at 2.83 Å [cuboctahedron]", "Pd2": "2 Ti at 2.71 Å, 6 Pd (2 at 2.71 and 4 at 2.83 Å) and 4 Au (2 at 2.84 and 2 at 2.88 Å) [cuboctahedron]", "Au": "4 Au at 2.83 Å and 8 Pd (4 at 2.84 and 4 at 2.88 Å) [cuboctahedron]"}, "shortest_distances_of_other_pairs_Å": {"Ti–Au": 3.9}, "lowest_mixture_of_other_formulas": [{"formula": "Ti2Pd9Au", "space_group": "P4/mmm", "share_of_atoms": 0.5, "formation_energy_eV_per_atom": -0.499, "structure_is_from": "Alexandria"}, {"formula": "TiPd6Au5", "space_group": "Cmmm", "share_of_atoms": 0.5, "formation_energy_eV_per_atom": -0.308, "structure_is_from": "Alexandria"}], "energy_above_that_mixture_meV_per_atom": 4}, "notes_on_the_results": {"notes": ["The relaxed crystal is itself among the listed phases, one built by analogy with a form of HfPd₅Au₂.", "No lower state came from starting with parallel or opposed spins."]}, "run_times": {"relaxation_and_ground_state": ["The learned potential PET-MAD, first guess at the structure, which DFT may not use (8 atoms): 14 s on 4 vCPUs (AMD EPYC).", "r²SCAN single point, 9 runs (8 atoms): from 7 s (243 k-points, light settings) to 19 s (800 k-points) on 4 vCPUs (AMD EPYC), summing to 1.7 min.", "r²SCAN single point, 3 runs (16 atoms, spin-polarised, light settings): from 12 s (196 k-points) to 32 s (288 k-points) on 16 vCPUs (AMD EPYC), summing to 58 s.", "r²SCAN relaxation (8 atoms, 400 k-points, 6 steps): 19 s on 4 vCPUs (AMD EPYC).", "r²SCAN single point with band energies (8 atoms, 400 k-points, bands at 172 k-points): 22 s on 4 vCPUs (AMD EPYC).", "r²SCAN single point with density of states (8 atoms, 147 k-points, 1,176-point k-mesh for the density of states): 21 s on 4 vCPUs (AMD EPYC).", "r²SCAN+SOC single point with density of states (8 atoms, 147 k-points, 1,176-point k-mesh for the density of states): 17 s on 16 vCPUs (AMD EPYC).", "Together these used 32 vCPU-minutes."]}}